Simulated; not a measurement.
{"title": "Infrared bands before and after a step. First ligand exchange, on α-cristobalite SiO₂(101) with 4.9 single silanols per nm²: SiPh(OMe)₃ binds at O–H and loses OMe as MeOH", "sort": "first ligand exchange", "process": "Steps of this sort occur in an inhibitor's adsorption for area-selective deposition. These molecules and this surface are one of many combinations that were calculated for comparison, and need not be a working process.", "equation": "O–H* + SiPh(OMe)₃ → O–SiPh(OMe)₂* + MeOH", "notation": "A star marks what is bound to the surface. Ph is phenyl and OMe is methoxo.", "surface": "α-cristobalite SiO₂(101) with 4.9 single silanols per nm²", "molecules": ["SiPh(OMe)₃, trimethoxy(phenyl)silane", "MeOH, methanol"], "series": [{"series": "on several surfaces: SiPh(OMe)₃ binds at X–H and loses OMe as MeOH", "what_changes": "the surface", "here": "α-cristobalite SiO₂(101) with 4.9 single silanols per nm²"}, {"series": "on α-cristobalite SiO₂(101) with 4.9 single silanols per nm²: a precursor of Si binds at O–H and loses OMe as MeOH", "what_changes": "the rest of the precursor", "here": "SiPh(OMe)₃"}, {"series": "on α-cristobalite SiO₂(101) with 4.9 single silanols per nm²: SiPh(OMe)₃ binds at O–H and loses L as HL", "what_changes": "which ligand L reacts", "here": "OMe"}], "method": {"structures": "The slab was cut from the bulk crystal, with two sheets of tetrahedra. Its lowest layers are held at the bulk's places, and their cut bonds are capped with H. Its top was annealed with the learned potential PET-MAD-S 1.6, and r²SCAN+rVV10 then chose among several forms. The cell has r²SCAN+rVV10's own lattice constants. A learned potential (or in a few steps a rule) proposed the step's product, and r²SCAN+rVV10 in our DFT code relaxed it and the surface before the step. Lower forms may exist. The periodic cell is 12.86 by 12.86 Å at 99°, with about 10 Å of vacuum along z. For this record each method relaxed all but the 40 held atoms again, in that same cell, by our quasi-Newton optimiser on VASP's forces, to 0.015 eV/Å unless a doubt says otherwise.", "dft": "Plane-wave PAW DFT in VASP 6.6.1, with a cutoff of 520 eV, the Γ point alone, Gaussian smearing of 0.01 eV, a dipole correction, and no spin unless a note says so. A value is r²SCAN+rVV10's unless it names another method.", "vibrations": "Each method's force constants are from central differences of its forces, at ±0.03 Å, or ±0.015 Å for an H on C, N, O, F or another H. Only the atoms whose positions are listed move: the added and the reacting groups, some other groups whose bond to H the step stretches, shortens or turns, and some of the atoms that hold them. The others are held in place, and atoms that a translation of the slab relates share their constants.", "bands": "A band gathers nearby modes with one assignment, and gives their summed intensity and their mean wavenumber, weighted by the intensities of r²SCAN+rVV10's modes. Another method's modes, and those with every moving H replaced by D, are matched by overlap, and left out where that is poor. Modes under 300 cm⁻¹ aren't given, nor the slab's own, nor most that are dark because like groups move out of phase. A band's coupling is the kinetic energy that the held neighbours would have as free masses, as a share of its own. It's stated from 4%, where the band is less sure, and the band is left out from 8%, or from 30% for a ligand's own motion. Some that are given still lie among the slab's own phonons, and would mix with them.", "assignments": "Our code makes the assignments, by each bond's share of the potential energy and the bends' kinetic energies. Shares are rough for bends, and for bonds in a ring or a bridge, so a name with a share under half is unsure too. “On” lists a group's bonded neighbours, and a dash says nothing of a bond's order. Symmetric and antisymmetric compare a bridge's bonds to like atoms, and otherwise the like bonds of the atom that is named first. A skeletal bend changes the directions of the named atom's bonds to heavy atoms. Its share is scaled down above 1100 cm⁻¹, where such motion is mostly recoil. A group is called hydrogen-bonded if its H points towards a C, N, O or F within 2.2 Å, and weakly so within 2.6 Å. Those limits are 2.3 and 2.9 Å for a heavier chalcogen or halogen, and 1.8 and 2.05 Å for a hydride. A force constant is the Cartesian one between the bond's two atoms, along the bond, and not a valence one.", "intensities": "An intensity is the usual double-harmonic one, per mole of cells, for only the named directions of the field. The normal one is from the slope of the whole cell's dipole, so it includes the slab's screening, and is that for a field in the vacuum. That slope is found from the forces in fields of ±0.1 V/Å in PBEsol, and otherwise from the displacements. The in-plane one sums both directions, from PBEsol's Born charges by perturbation theory, with no dipole correction. These are rough on so few k-points, and what their sum misses zero by is taken off the slab's own heavy atoms. ", "anharmonicity": "“With anharmonicity” is an estimate for stretches of H, which takes each bond as a Morse oscillator whose exponent is from DFT's forces at ±0.06 Å, with one exponent for all of a carbon's H. It's rough for hydrogen-bonded groups."}, "known_errors": ["Against 27 measured bands of groups on oxides and nitrides, mostly as powders or films, r²SCAN+rVV10's wavenumbers (with anharmonicity for stretches of H, and otherwise harmonic) are a median 1.5% off, or 27 cm⁻¹, with 11 too high. 25 are within 6%, and the worst is 9% off. Of 24 differences of 20 cm⁻¹ or more between like bands, 19 have the right sign, and their median error is 60%. 2 more measured bands couldn't be matched with a calculated one. 1 hadn't finished, and couldn't turn the verdict. That missed our marks, which were a median of 2.5%, nine in ten within 6%, four signs in five, and differences to 50%.", "Intensities weren't checked on surfaces. In 21 measured bands of 8 small gases, r²SCAN+rVV10's are a median 18% off, and lie between 0.7 and 1.6 times the measured ones, which are themselves unsure by 10 to 20%.", "The former's intensities of over 10 km/mol changed by a median of under 1% (at most 87%).", "The former's intensities of over 10 km/mol changed by a median 3% (at most 25%).", "Wavenumbers are unscaled, and are for this one structure at rest, with its periodic images moving in phase. Overtones, Fermi resonances, line widths, temperature, other conformers and sites, and coupling to groups that are held are all left out."], "before_the_step": {"moving_atoms": "Si₅H₅O₅", "modes_given": "15 of 45", "bands": [{"assignment": "O–H stretch of weakly hydrogen-bonded OH on Si", "at": "O105 O106 O107", "modes": 3, "harmonic_per_cm": {"r²SCAN+rVV10": 3772, "rev-vdW-DF2": 3622, "PBEsol": 3588}, "with_anharmonicity_per_cm": 3582, "harmonic_with_D_per_cm": 2747, "normal_intensity_km_per_mol": {"r²SCAN+rVV10": 13, "rev-vdW-DF2": 8.3, "PBEsol": 4.5}, "bond_Å": {"r²SCAN+rVV10": 0.964, "rev-vdW-DF2": 0.976, "PBEsol": 0.979}, "force_constant_eV_per_Å2": 48.9, "hydrogen_bond": "2.55 Å from H to O"}, {"assignment": "O–H stretch of weakly hydrogen-bonded OH on Si", "at": "O97 O98", "modes": 2, "harmonic_per_cm": {"r²SCAN+rVV10": 3697, "rev-vdW-DF2": 3539, "PBEsol": 3492}, "with_anharmonicity_per_cm": 3499, "harmonic_with_D_per_cm": 2693, "bond_Å": {"r²SCAN+rVV10": 0.968, "rev-vdW-DF2": 0.981, "PBEsol": 0.985}, "force_constant_eV_per_Å2": 47.1, "hydrogen_bond": "2.30 Å from H to O"}, {"assignment": "bend of OH on Si", "at": "O97 O98", "share_percent": 60, "mixed_with": "Si–O stretch of OH on Si (21%); motion of the slab's own bonds (17%)", "modes": 2, "harmonic_per_cm": {"r²SCAN+rVV10": 984, "rev-vdW-DF2": 977, "PBEsol": 992}}, {"assignment": "Si–O stretch of OH on Si", "at": "O97 O98 O105 O106 O107", "share_percent": 52, "mixed_with": "bend of OH on Si (28%); motion of the slab's own bonds (20%)", "modes": 8, "harmonic_per_cm": {"r²SCAN+rVV10": 919, "rev-vdW-DF2": 898, "PBEsol": 910}, "range_per_cm": [890, 957], "by_field_per_cm": {"normal": 926, "in_plane": 914}, "harmonic_with_D_per_cm": 872, "bond_Å": {"r²SCAN+rVV10": 1.63, "rev-vdW-DF2": 1.644, "PBEsol": 1.641}, "force_constant_eV_per_Å2": 26.4}], "strongest_left_out_for_their_coupling": ["torsion of OH on Si"], "agreement": "rev-vdW-DF2's wavenumbers lie a mean 2.8% below r²SCAN+rVV10's, and it agrees on the order of 2 of 2 pairs of bands 20 to 200 cm⁻¹ apart. PBEsol's wavenumbers lie a mean 2.6% below r²SCAN+rVV10's, and it agrees on the order of 2 of 2 pairs of bands 20 to 200 cm⁻¹ apart.", "positions_Å": "Si73 4.94 7.49 11.13; Si74 1.21 10.66 11.13; Si81 4.99 12.28 11.49; Si82 1.27 15.45 11.49; Si83 8.72 9.10 11.49; O97 5.18 8.17 12.60; O98 1.45 11.35 12.60; H101 6.09 8.13 12.93; H102 2.36 11.31 12.93; O105 4.64 11.54 12.91; O106 0.92 14.72 12.91; O107 8.37 8.37 12.91; H109 5.03 10.68 13.07; H110 1.30 13.85 13.07; H111 8.76 7.50 13.07"}, "after_the_step": {"moving_atoms": "Si₆C₈H₁₅O₇", "modes_given": "59 of 108", "bands": [{"assignment": "O–H stretch of weakly hydrogen-bonded OH on Si", "at": "O97 O107", "modes": 2, "harmonic_per_cm": {"r²SCAN+rVV10": 3737, "rev-vdW-DF2": 3589, "PBEsol": 3570}, "range_per_cm": [3731, 3743], "with_anharmonicity_per_cm": 3543, "harmonic_with_D_per_cm": 2722, "bond_Å": {"r²SCAN+rVV10": 0.966, "rev-vdW-DF2": 0.978, "PBEsol": 0.98}, "force_constant_eV_per_Å2": 48.1, "hydrogen_bond": "2.44 Å from H to O"}, {"assignment": "O–H stretch of hydrogen-bonded OH on Si", "at": "O105", "modes": 1, "harmonic_per_cm": {"r²SCAN+rVV10": 3561, "rev-vdW-DF2": 3425, "PBEsol": 3334}, "with_anharmonicity_per_cm": 3331, "harmonic_with_D_per_cm": 2598, "bond_Å": {"r²SCAN+rVV10": 0.972, "rev-vdW-DF2": 0.984, "PBEsol": 0.99}, "force_constant_eV_per_Å2": 44.1, "hydrogen_bond": "1.86 Å from H to O"}, {"assignment": "O–H stretch of hydrogen-bonded OH on Si", "at": "O106", "modes": 1, "harmonic_per_cm": {"r²SCAN+rVV10": 3364, "rev-vdW-DF2": 3212, "PBEsol": 3080}, "with_anharmonicity_per_cm": 3101, "harmonic_with_D_per_cm": 2456, "bond_Å": {"r²SCAN+rVV10": 0.982, "rev-vdW-DF2": 0.996, "PBEsol": 1.005}, "force_constant_eV_per_Å2": 39.6, "hydrogen_bond": "1.71 Å from H to O"}, {"assignment": "C–H stretch of CH on two C", "at": "C114 C115 C116 C117 C118", "modes": 5, "harmonic_per_cm": {"r²SCAN+rVV10": 3162, "rev-vdW-DF2": 3084, "PBEsol": 3090}, "range_per_cm": [3128, 3179], "by_field_per_cm": {"normal": 3171, "in_plane": 3151}, "with_anharmonicity_per_cm": 3036, "harmonic_with_D_per_cm": 2338, "normal_intensity_km_per_mol": {"r²SCAN+rVV10": 20, "rev-vdW-DF2": 16, "PBEsol": 10}, "in_plane_intensity_km_per_mol": {"PBEsol": 18}, "bond_Å": {"r²SCAN+rVV10": 1.086, "rev-vdW-DF2": 1.094, "PBEsol": 1.096}, "force_constant_eV_per_Å2": 32.1}, {"assignment": "antisymmetric C–H stretch of CH₃ on O", "at": "C125 C135", "modes": 4, "harmonic_per_cm": {"r²SCAN+rVV10": 3108, "rev-vdW-DF2": 3021, "PBEsol": 3033}, "range_per_cm": [3097, 3142], "by_field_per_cm": {"normal": 3100, "in_plane": 3112}, "with_anharmonicity_per_cm": 2978, "harmonic_with_D_per_cm": 2306, "normal_intensity_km_per_mol": {"r²SCAN+rVV10": 16, "rev-vdW-DF2": 14, "PBEsol": 2.0}, "in_plane_intensity_km_per_mol": {"PBEsol": 49}, "bond_Å": {"r²SCAN+rVV10": 1.091, "rev-vdW-DF2": 1.1, "PBEsol": 1.103}, "force_constant_eV_per_Å2": 30.4}, {"assignment": "symmetric C–H stretch of CH₃ on O", "at": "C125 C135", "modes": 2, "harmonic_per_cm": {"r²SCAN+rVV10": 3017, "rev-vdW-DF2": 2938, "PBEsol": 2939}, "range_per_cm": [3014, 3020], "with_anharmonicity_per_cm": 2888, "harmonic_with_D_per_cm": 2160, "normal_intensity_km_per_mol": {"r²SCAN+rVV10": 27, "rev-vdW-DF2": 27, "PBEsol": 50}, "in_plane_intensity_km_per_mol": {"PBEsol": 35}, "bond_Å": {"r²SCAN+rVV10": 1.092, "rev-vdW-DF2": 1.101, "PBEsol": 1.103}, "force_constant_eV_per_Å2": 30.1}, {"assignment": "C–C stretch of CH on two C", "at": "C114 C115 C116 C117 C118", "share_percent": 60, "mixed_with": "bend of CH on two C (20%)", "modes": 2, "harmonic_per_cm": {"r²SCAN+rVV10": 1628, "rev-vdW-DF2": 1587, "PBEsol": 1597}, "range_per_cm": [1606, 1630], "harmonic_with_D_per_cm": 1592, "normal_intensity_km_per_mol": {"r²SCAN+rVV10": 3.2, "rev-vdW-DF2": 3.0, "PBEsol": 3.2}, "in_plane_intensity_km_per_mol": {"PBEsol": 3.1}, "bond_Å": {"r²SCAN+rVV10": 1.393, "rev-vdW-DF2": 1.399, "PBEsol": 1.397}, "force_constant_eV_per_Å2": 32.0}, {"assignment": "antisymmetric deformation of CH₃ on O", "at": "C125 C135", "modes": 4, "harmonic_per_cm": {"r²SCAN+rVV10": 1484, "rev-vdW-DF2": 1440, "PBEsol": 1429}, "range_per_cm": [1480, 1490], "harmonic_with_D_per_cm": 1070, "normal_intensity_km_per_mol": {"r²SCAN+rVV10": 6.2, "rev-vdW-DF2": 6.4, "PBEsol": 2.2}, "in_plane_intensity_km_per_mol": {"PBEsol": 32}}, {"assignment": "umbrella of CH₃ on O", "at": "C125 C135", "modes": 2, "harmonic_per_cm": {"r²SCAN+rVV10": 1474, "rev-vdW-DF2": 1431, "PBEsol": 1410}, "harmonic_with_D_per_cm": 1110, "normal_intensity_km_per_mol": {"r²SCAN+rVV10": 0.5, "rev-vdW-DF2": 0.8, "PBEsol": 4.7}, "in_plane_intensity_km_per_mol": {"PBEsol": 5.3}}, {"assignment": "bend of CH on two C", "at": "C115 C116 C117", "share_percent": 54, "mixed_with": "C–C stretch of CH on two C (28%)", "modes": 1, "harmonic_per_cm": {"r²SCAN+rVV10": 1458, "rev-vdW-DF2": 1421, "PBEsol": 1415}, "normal_intensity_km_per_mol": {"r²SCAN+rVV10": 7.0, "rev-vdW-DF2": 6.4, "PBEsol": 3.1}, "in_plane_intensity_km_per_mol": {"PBEsol": 7.9}}, {"assignment": "C–C stretch of CH on two C", "at": "C114 C115 C116 C117 C118", "share_percent": 75, "mixed_with": "bend of CH on two C (24%)", "modes": 1, "harmonic_per_cm": {"r²SCAN+rVV10": 1363, "rev-vdW-DF2": 1334, "PBEsol": 1353}, "normal_intensity_km_per_mol": {"r²SCAN+rVV10": 0.4, "rev-vdW-DF2": 0.2, "PBEsol": 0.0}, "in_plane_intensity_km_per_mol": {"PBEsol": 0.1}, "bond_Å": {"r²SCAN+rVV10": 1.393, "rev-vdW-DF2": 1.399, "PBEsol": 1.397}, "force_constant_eV_per_Å2": 32.0}, {"assignment": "C–C stretch of CH on two C", "at": "C114 C118", "share_percent": 46, "mixed_with": "bend of CH on two C (36%)", "modes": 1, "harmonic_per_cm": {"r²SCAN+rVV10": 1324, "rev-vdW-DF2": 1294, "PBEsol": 1283}, "normal_intensity_km_per_mol": {"r²SCAN+rVV10": 0.8, "rev-vdW-DF2": 1.1, "PBEsol": 0.7}, "in_plane_intensity_km_per_mol": {"PBEsol": 1.7}, "bond_Å": {"r²SCAN+rVV10": 1.399, "rev-vdW-DF2": 1.405, "PBEsol": 1.403}, "force_constant_eV_per_Å2": 30.8}, {"assignment": "bend of CH on two C", "at": "C114 C115 C116 C117 C118", "share_percent": 66, "mixed_with": "rock of CH₃ on O (19%)", "modes": 2, "harmonic_per_cm": {"r²SCAN+rVV10": 1208, "rev-vdW-DF2": 1171, "PBEsol": 1161}, "range_per_cm": [1184, 1208], "normal_intensity_km_per_mol": {"r²SCAN+rVV10": 1.4, "rev-vdW-DF2": 0.3, "PBEsol": 7.0}, "in_plane_intensity_km_per_mol": {"PBEsol": 45}}, {"assignment": "rock of CH₃ on O", "at": "C125 C135", "modes": 4, "harmonic_per_cm": {"r²SCAN+rVV10": 1196, "rev-vdW-DF2": 1156, "PBEsol": 1155}, "range_per_cm": [1173, 1211], "by_field_per_cm": {"normal": 1175, "in_plane": 1198}, "harmonic_with_D_per_cm": 918}, {"assignment": "antisymmetric Si–O stretch of O on two Si", "at": "O98", "share_percent": 44, "modes": 2, "harmonic_per_cm": {"r²SCAN+rVV10": 1158, "rev-vdW-DF2": 1119, "PBEsol": 1130}, "range_per_cm": [1147, 1162], "by_field_per_cm": {"normal": 1161, "in_plane": 1150}, "harmonic_with_D_per_cm": 1154, "bond_Å": {"r²SCAN+rVV10": 1.613, "rev-vdW-DF2": 1.626, "PBEsol": 1.622}, "force_constant_eV_per_Å2": 26.7}, {"assignment": "O–C stretch of CH₃ on O", "at": "C125 C135", "share_percent": 59, "modes": 2, "harmonic_per_cm": {"r²SCAN+rVV10": 1090, "rev-vdW-DF2": 1055, "PBEsol": 1081}, "range_per_cm": [1079, 1103], "by_field_per_cm": {"normal": 1103, "in_plane": 1087}, "harmonic_with_D_per_cm": 1104, "bond_Å": {"r²SCAN+rVV10": 1.435, "rev-vdW-DF2": 1.442, "PBEsol": 1.433}, "force_constant_eV_per_Å2": 19.6}, {"assignment": "C–C stretch of CH on two C", "at": "C116 C117", "share_percent": 41, "mixed_with": "skeletal bend at CH on two C (37%); bend of CH on two C (19%)", "modes": 1, "harmonic_per_cm": {"r²SCAN+rVV10": 1050, "rev-vdW-DF2": 1023, "PBEsol": 1026}, "harmonic_with_D_per_cm": 852, "normal_intensity_km_per_mol": {"r²SCAN+rVV10": 0.3, "rev-vdW-DF2": 0.2, "PBEsol": 0.6}, "in_plane_intensity_km_per_mol": {"PBEsol": 0.4}, "bond_Å": {"r²SCAN+rVV10": 1.391, "rev-vdW-DF2": 1.397, "PBEsol": 1.395}, "force_constant_eV_per_Å2": 32.5}, {"assignment": "bend of OH on Si", "at": "O106", "share_percent": 79, "modes": 1, "harmonic_per_cm": {"r²SCAN+rVV10": 1042, "rev-vdW-DF2": 1033, "PBEsol": 1050}, "harmonic_with_D_per_cm": 781}, {"assignment": "skeletal bend at CH on two C", "at": "C114 C115 C116 C117", "share_percent": 47, "mixed_with": "C–C stretch of CH on two C (26%); skeletal bend at C on two C and Si (18%)", "modes": 1, "harmonic_per_cm": {"r²SCAN+rVV10": 1016, "rev-vdW-DF2": 992, "PBEsol": 989}, "harmonic_with_D_per_cm": 974, "normal_intensity_km_per_mol": {"r²SCAN+rVV10": 0.4, "rev-vdW-DF2": 0.6, "PBEsol": 0.1}, "in_plane_intensity_km_per_mol": {"PBEsol": 1.5}}, {"assignment": "bend of CH on two C", "at": "C114 C115 C116 C117 C118", "modes": 2, "harmonic_per_cm": {"r²SCAN+rVV10": 1016, "rev-vdW-DF2": 980, "PBEsol": 977}, "range_per_cm": [994, 1020], "harmonic_with_D_per_cm": 837, "normal_intensity_km_per_mol": {"r²SCAN+rVV10": 0.1, "rev-vdW-DF2": 2.0, "PBEsol": 0.0}, "in_plane_intensity_km_per_mol": {"PBEsol": 0.9}}, {"assignment": "Si–O stretch of OH on Si", "at": "O105", "share_percent": 67, "mixed_with": "motion of the slab's own bonds (20%)", "modes": 1, "harmonic_per_cm": {"r²SCAN+rVV10": 1008, "rev-vdW-DF2": 984, "PBEsol": 1004}, "harmonic_with_D_per_cm": 975, "bond_Å": {"r²SCAN+rVV10": 1.607, "rev-vdW-DF2": 1.62, "PBEsol": 1.612}, "force_constant_eV_per_Å2": 29.6}, {"assignment": "Si–O stretch of OH on Si", "at": "O97 O106 O107", "share_percent": 55, "mixed_with": "bend of OH on Si (24%); motion of the slab's own bonds (20%)", "modes": 3, "harmonic_per_cm": {"r²SCAN+rVV10": 959, "rev-vdW-DF2": 936, "PBEsol": 949}, "range_per_cm": [955, 971], "by_field_per_cm": {"normal": 956, "in_plane": 961}, "harmonic_with_D_per_cm": 926, "bond_Å": {"r²SCAN+rVV10": 1.622, "rev-vdW-DF2": 1.636, "PBEsol": 1.632}, "force_constant_eV_per_Å2": 27.3}, {"assignment": "bend of CH on two C", "at": "C114 C116 C118", "modes": 1, "harmonic_per_cm": {"r²SCAN+rVV10": 940, "rev-vdW-DF2": 905, "PBEsol": 906}, "harmonic_with_D_per_cm": 770, "normal_intensity_km_per_mol": {"r²SCAN+rVV10": 0.2, "rev-vdW-DF2": 0.0, "PBEsol": 0.2}, "in_plane_intensity_km_per_mol": {"PBEsol": 0.1}}, {"assignment": "bend of OH on Si", "at": "O97 O105", "share_percent": 50, "mixed_with": "Si–O stretch of OH on Si (30%)", "modes": 1, "harmonic_per_cm": {"r²SCAN+rVV10": 925, "rev-vdW-DF2": 906, "PBEsol": 922}}, {"assignment": "Si–O stretch of OH on Si", "at": "O107", "share_percent": 57, "mixed_with": "bend of OH on Si (24%); motion of the slab's own bonds (17%)", "modes": 1, "harmonic_per_cm": {"r²SCAN+rVV10": 904, "rev-vdW-DF2": 877, "PBEsol": 892}, "bond_Å": {"r²SCAN+rVV10": 1.628, "rev-vdW-DF2": 1.643, "PBEsol": 1.638}, "force_constant_eV_per_Å2": 26.6}, {"assignment": "bend of OH on Si", "at": "O97 O105", "share_percent": 47, "mixed_with": "Si–O stretch of OH on Si (36%); motion of the slab's own bonds (15%)", "modes": 1, "harmonic_per_cm": {"r²SCAN+rVV10": 888, "rev-vdW-DF2": 872, "PBEsol": 886}}, {"assignment": "bend of CH on two C", "at": "C114 C115 C117 C118", "modes": 1, "harmonic_per_cm": {"r²SCAN+rVV10": 873, "rev-vdW-DF2": 839, "PBEsol": 838}, "harmonic_with_D_per_cm": 679, "normal_intensity_km_per_mol": {"r²SCAN+rVV10": 0.4, "rev-vdW-DF2": 0.2, "PBEsol": 0.0}, "in_plane_intensity_km_per_mol": {"PBEsol": 0.1}}, {"assignment": "torsion of OH on Si", "at": "O106", "share_percent": 53, "modes": 1, "harmonic_per_cm": {"r²SCAN+rVV10": 829, "rev-vdW-DF2": 824, "PBEsol": 897}, "normal_intensity_km_per_mol": {"r²SCAN+rVV10": 0.8, "rev-vdW-DF2": 0.2, "PBEsol": 2.4}}, {"assignment": "antisymmetric Si–O stretch of O on C and Si", "at": "O126 O136", "share_percent": 59, "mixed_with": "O–C stretch of CH₃ on O (20%)", "modes": 1, "harmonic_per_cm": {"r²SCAN+rVV10": 807, "rev-vdW-DF2": 778, "PBEsol": 782}, "normal_intensity_km_per_mol": {"r²SCAN+rVV10": 0.9, "rev-vdW-DF2": 2.7, "PBEsol": 7.0}, "bond_Å": {"r²SCAN+rVV10": 1.639, "rev-vdW-DF2": 1.654, "PBEsol": 1.651}, "force_constant_eV_per_Å2": 23.8}, {"assignment": "symmetric Si–O stretch of O on C and Si", "at": "O136", "share_percent": 33, "mixed_with": "skeletal bend at Si on C and three O (20%)", "modes": 1, "harmonic_per_cm": {"r²SCAN+rVV10": 781, "rev-vdW-DF2": 757, "PBEsol": 767}, "bond_Å": {"r²SCAN+rVV10": 1.638, "rev-vdW-DF2": 1.654, "PBEsol": 1.656}, "force_constant_eV_per_Å2": 23.8}, {"assignment": "bend of CH on two C", "at": "C115 C116 C117", "share_percent": 44, "mixed_with": "skeletal bend at C on two C and Si (35%)", "modes": 1, "harmonic_per_cm": {"r²SCAN+rVV10": 758, "rev-vdW-DF2": 731, "PBEsol": 729}, "normal_intensity_km_per_mol": {"r²SCAN+rVV10": 0.8, "rev-vdW-DF2": 1.5, "PBEsol": 0.3}}, {"assignment": "symmetric Si–O stretch of O on two Si", "at": "O98", "share_percent": 30, "mixed_with": "motion of the slab's own bonds (17%)", "coupling_percent": 7, "modes": 1, "harmonic_per_cm": {"r²SCAN+rVV10": 752, "rev-vdW-DF2": 728, "PBEsol": 732}, "harmonic_with_D_per_cm": 726, "normal_intensity_km_per_mol": {"r²SCAN+rVV10": 1.0, "rev-vdW-DF2": 0.1, "PBEsol": 2.3}, "bond_Å": {"r²SCAN+rVV10": 1.613, "rev-vdW-DF2": 1.626, "PBEsol": 1.622}, "force_constant_eV_per_Å2": 26.7}, {"assignment": "bend of CH on two C", "at": "C114 C116 C117 C118", "share_percent": 51, "mixed_with": "motion of the slab's own bonds (31%)", "coupling_percent": 21, "modes": 1, "harmonic_per_cm": {"r²SCAN+rVV10": 718, "rev-vdW-DF2": 690, "PBEsol": 692}, "normal_intensity_km_per_mol": {"r²SCAN+rVV10": 1.6, "rev-vdW-DF2": 0.2, "PBEsol": 0.8}}, {"assignment": "skeletal bend at CH on two C", "at": "C114 C115 C116 C117", "share_percent": 60, "modes": 1, "harmonic_per_cm": {"r²SCAN+rVV10": 631, "rev-vdW-DF2": 612, "PBEsol": 606}, "harmonic_with_D_per_cm": 604, "in_plane_intensity_km_per_mol": {"PBEsol": 0.1}}, {"assignment": "skeletal bend at Si on C and three O", "at": "Si113", "share_percent": 31, "mixed_with": "skeletal bend at C on two C and Si (27%); skeletal bend at CH on two C (26%)", "modes": 1, "harmonic_per_cm": {"r²SCAN+rVV10": 493, "rev-vdW-DF2": 473, "PBEsol": 476}, "harmonic_with_D_per_cm": 449, "normal_intensity_km_per_mol": {"r²SCAN+rVV10": 0.2, "rev-vdW-DF2": 0.0, "PBEsol": 0.6}}], "strongest_left_out_for_their_coupling": ["torsion of OH on Si", "skeletal bend at Si on C and three O", "symmetric Si–O stretch of O on C and Si"], "agreement": "rev-vdW-DF2's wavenumbers lie a mean 2.9% below r²SCAN+rVV10's, and it agrees on the order of 165 of 165 pairs of bands 20 to 200 cm⁻¹ apart. PBEsol's wavenumbers lie a mean 2.5% below r²SCAN+rVV10's, and it agrees on the order of 162 of 165 pairs of bands 20 to 200 cm⁻¹ apart.", "positions_Å": "Si73 4.96 7.44 11.13; Si74 1.16 10.58 11.07; Si81 5.10 12.27 11.58; Si82 1.32 15.43 11.54; Si83 8.77 9.05 11.51; O97 5.12 8.07 12.62; O98 1.17 11.25 12.53; H101 6.02 8.29 12.90; H102 4.37 11.05 13.37; O105 5.07 11.65 13.06; O106 0.91 14.82 12.98; O107 8.48 8.32 12.94; H110 1.44 14.12 13.40; H111 8.68 7.38 12.99; Si113 1.65 11.32 14.07; C114 -0.97 10.41 14.60; C115 -2.05 10.07 15.41; C116 -1.95 10.23 16.79; C117 -0.78 10.70 17.36; C118 0.31 11.03 16.55; C119 0.23 10.89 15.15; H120 -1.06 10.29 13.53; H121 -2.96 9.69 14.96; H122 -2.80 9.98 17.42; H123 -0.70 10.82 18.43; H124 1.22 11.39 17.01; C125 2.82 8.95 14.62; O126 2.95 10.36 14.35; H127 2.11 8.79 15.44; H128 2.48 8.41 13.73; H129 3.80 8.58 14.89; C135 3.14 13.30 15.25; O136 2.21 12.85 14.26; H137 3.85 12.52 15.49; H138 3.68 14.16 14.83; H139 2.60 13.62 16.15"}, "difference_spectrum": {"about": "r²SCAN+rVV10's harmonic spectrum of the moving groups alone, after the step less before, for a field along the normal, with Gaussian lines 20 cm⁻¹ wide at half height. These are its largest peaks above 1130 cm⁻¹ that come from the bands given, each as the km/mol of one line of the same height. A band that only shifts makes a loss beside a gain, though one of the two can be too low or too weak to be listed. Gases aren't included. Nor are any groups that were held, whose intensities can change by as much or more, as an adsorbate screens or turns them.", "peaks": [{"per_cm": 3772, "mostly": "O–H stretch of weakly hydrogen-bonded OH on Si"}, {"per_cm": 3739, "mostly": "O–H stretch of weakly hydrogen-bonded OH on Si"}, {"per_cm": 3697, "mostly": "O–H stretch of weakly hydrogen-bonded OH on Si"}, {"per_cm": 3561, "mostly": "O–H stretch of hydrogen-bonded OH on Si"}, {"per_cm": 3364, "mostly": "O–H stretch of hydrogen-bonded OH on Si"}, {"per_cm": 3173, "gain": 18, "mostly": "C–H stretch of CH on two C"}, {"per_cm": 3098, "gain": 15, "mostly": "antisymmetric C–H stretch of CH₃ on O"}, {"per_cm": 3015, "gain": 26, "mostly": "symmetric C–H stretch of CH₃ on O"}, {"per_cm": 1630, "gain": 3.1, "mostly": "C–C stretch of CH on two C"}, {"per_cm": 1481, "gain": 6.4, "mostly": "antisymmetric deformation of CH₃ on O"}, {"per_cm": 1459, "gain": 7.2, "mostly": "bend of CH on two C"}, {"per_cm": 1162, "mostly": "antisymmetric Si–O stretch of O on two Si"}], "held_groups": "By PBEsol's forces in fields of ±0.1 V/Å, and with each bond as a local mode, the held bonds' stretches' summed normal intensity goes from 23 to 29 km/mol for 3 O–H."}, "notes": ["In PBEsol's structure after the step, bonds point up to 40° away from their directions in r²SCAN+rVV10's (most of all C125–H128), so the two methods' values are for different conformers."], "run_times": ["r²SCAN+rVV10 relaxation in VASP, after a rough warm-up in PBEsol, 2 runs (112 to 133 atoms): 509 to 3,988 s each on 32 vCPUs (AMD EPYC, Intel Xeon).", "r²SCAN+rVV10 force constants and dipole derivatives by finite differences in VASP, after a rough warm-up in PBEsol, 18 runs (112 to 133 atoms): 931 to 7,912 s each on 32 vCPUs (AMD EPYC, Intel Xeon).", "rev-vdW-DF2 relaxation in VASP, after a rough warm-up in PBEsol, 2 runs (112 to 133 atoms): 1,349 to 6,727 s each on 16 vCPUs (AMD EPYC).", "rev-vdW-DF2 force constants and dipole derivatives by finite differences in VASP, after a rough warm-up in PBEsol, 13 runs (112 to 133 atoms): 891 to 9,075 s each on 16 vCPUs (AMD EPYC, Intel Xeon).", "PBEsol relaxation in VASP, after a rough warm-up in PBEsol, 3 runs (112 to 133 atoms): 649 to 4,011 s each on 16 vCPUs (AMD EPYC, Intel Xeon).", "PBEsol force constants and dipole derivatives by finite differences in VASP, after a rough warm-up in PBEsol, 13 runs (112 to 133 atoms): 567 to 3,209 s each on 16 vCPUs (AMD EPYC).", "PBEsol Born charges by perturbation theory in VASP, after a rough warm-up in PBEsol, 2 runs (112 to 133 atoms): 2,656 to 3,365 s each on 16 vCPUs (Intel Xeon).", "PBEsol forces in two fields along the normal in VASP, after a rough warm-up in PBEsol, 2 runs (112 to 133 atoms): 276 to 426 s each on 16 vCPUs (AMD EPYC)."]}